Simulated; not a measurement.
{"formula": "Ag6CuF8", "space_group": "C2/m", "property": "relaxed structure and formation energy", "method": {"name": "r²SCAN+U (U = 3 eV on Cu)", "program": "dft", "known_error": "On oxides, oxysalts and halides of mono- and divalent Cu in our tests, each left out of the fit of its elements' energies, it missed measured formation enthalpies by 0.02 eV per atom on average. Its competing phases and elements may have used any of our builds. Put on one zero, their energies agreed within 0.13 meV per atom in nine of ten, but about one magnetic run in fifty ended in another state."}, "notes": ["A learned potential took the relaxation's first steps, and DFT finished it. No distortion of lower symmetry was looked for, except any that an order of spins or orbitals brings, so the crystal may be unstable against one.", "The hull is built from a list of measured and predicted phases of these elements, in the same method. Most of those were relaxed by a learned potential and then loosely by DFT, which in a few left the potential's cell as it was.", "The energies of the metals with a U, and of O₂, F₂ and Cl₂, each have a shift that is fitted to measured formation enthalpies.", "A label such as Ag1 counts that element's sites, in the structure's order.", "The formation energy is relative to fcc Ag, Cu's fitted energy and F₂'s fitted energy.", "Our list of phases has no other structure of this formula, so none was compared.", "In our tests on five chlorides and bromides, the gap in r²SCAN with a U was up to 1.5 eV too narrow. We have tested no fluoride, whose gap may be several eV too narrow.", "r²SCAN+U can choose the wrong magnetic order, or give one to a crystal that really has none.", "Where Cu is beyond divalent, the gap and the moments can be false: r²SCAN with a U gave both to LaCuO₃, whose films are paramagnetic metals (Wang et al., arXiv:2504.07369, 2025).", "With a U, an order of the d orbitals can distort a crystal far more than it really does."], "caution": "Some of these results are doubtful; see the notes after them.", "values": {"formation_energy_eV_per_atom": -1.274, "energy_above_hull_meV_per_atom": 46, "band_gap_eV": 0.72, "gap_is_direct": false, "least_direct_gap_eV": 0.93, "density_g_per_cm3": 6.72, "volume_Å3_per_atom": 14.21, "magnetic_order": "ferromagnetic", "kind_of_order_is_decided_in_this_method": false, "net_moment_μB_per_formula_unit": 1.0, "dimensions_of_bonding": 3, "is_polar": false, "nearest_neighbours_Å": {"Cu–F": 1.93, "Ag–F": 2.36}, "neighbours": {"Ag1": "7 F (6 at 2.39 to 2.52 and 1 at 2.88 Å) and 2 Ag at 2.80 and 2.96 Å", "Ag2": "7 F at 2.36 to 2.84 Å and 2 Ag at 2.83 and 2.94 Å", "Cu": "6 F (4 at 1.93 and 2 at 2.30 Å) [CuF₆ octahedron, uneven bonds, angles 84 to 96°]", "F1": "6 Ag (2 at 2.39, 2 at 2.48 and 2 at 2.52 Å)", "F2": "1 Cu at 2.30 Å and 5 Ag (4 at 2.36 to 2.52 and 1 at 2.88 Å)", "F3": "1 Cu at 1.93 Å and 5 Ag at 2.47 to 2.84 Å"}, "shortest_distances_of_other_pairs_Å": {"Ag–Cu": 3.08}, "lowest_mixture_of_other_formulas": [{"formula": "AgF", "space_group": "P6_3/mmc", "share_of_atoms": 0.533, "formation_energy_eV_per_atom": -1.169, "structure_is_from": "our own calculations"}, {"formula": "Ag2CuF4", "space_group": "P2_1/c", "share_of_atoms": 0.467, "formation_energy_eV_per_atom": -1.491, "structure_is_from": "our own calculations"}], "energy_above_that_mixture_meV_per_atom": 46}, "structure": {"cell": {"a": 7.226, "b": 11.737, "c": 5.036, "beta": 93.43}, "sites": [["Ag", "4i", 0.4029, 0, 0.2508], ["Ag", "8j", 0.205, 0.1968, 0.7396], ["Cu", "2a", 0, 0, 0], ["F", "4h", 0, 0.3254, 0.5], ["F", "4i", 0.2681, 0, 0.7772], ["F", "8j", 0.121, 0.1188, 0.2112]], "relaxed_in": "r²SCAN+U (U = 3 eV on Cu)", "before_relaxation": {"source": "a calculated one from the Alexandria database", "space_group": "P-31m", "cell": {"a": 6.958, "c": 5.526}, "sites": [["Ag", "6k", 0.4052, 0, 0.2582], ["Cu", "1a", 0, 0, 0], ["F", "2d", "1/3", "2/3", 0.5], ["F", "6k", 0.2499, 0, 0.7994]]}}, "notes_on_the_results": {"notes": ["Another state ties with parallel spins, which are shown by convention.", "The lowest orders that were compared lie within 1 meV per magnetic atom of each other, so in this method the crystal would order only below about 10 K, if at all, unless other pairs of spins couple more strongly.", "The crystal's relaxation began in space group P-31m with 15 atoms in the primitive cell, and didn't keep that symmetry.", "Through its 7 F, each Ag shares faces with 3 Ag and 1 Cu, edges with 7 Ag, and corners with 6 Ag and 2 Cu. Through its 6 F, Cu shares faces with 6 Ag, and corners with 12 Ag.", "The AgF in the mixture lies 20 meV per atom below a measured form, which is in space group Fm-3m (COD 9008598).", "The magnetic order is undecided, since the lowest states are too close to rank with confidence.", "Occupations of the d shells' natural orbitals, out of 1 for each spin, with U = 3 eV on Cu: Cu, majority 1.00 × 3, 0.99 × 2 and minority 1.00 × 3, 0.99, 0.24.", "The electrons with a U may settle in several states, and this is the lowest that a search found in this cell. The orbitals with a U have less symmetry than the starting structure, and the atoms were free to follow.", "The band gap runs from the top of the valence bands at a point near k = (0.27, 1, −0.22) in the minority spin to the bottom of the conduction bands at Γ in the other. The least direct gap within one spin lies at Γ. Here k is in the reciprocal axes of the conventional cell."]}, "run_times": {"relaxation_and_ground_state": ["The learned potential PET-MAD, first guess at the structure, which DFT may not use (15 atoms): 8 s on 4 vCPUs (Intel Xeon).", "r²SCAN+U single point (15 atoms, 80 k-points, spin-polarised): 37 s on 4 vCPUs (AMD EPYC).", "r²SCAN+U search for the lowest filling of the orbitals, 3 runs (15 atoms, 12 k-points, spin-polarised, light settings): 14 to 95 s each on 4 vCPUs (AMD EPYC), summing to 2.8 min.", "r²SCAN+U single point, 11 runs (15 atoms): from 10 s (24 k-points, spin-polarised, light settings) to 37 s (80 k-points, spin-polarised) on 4 vCPUs (AMD EPYC), summing to 4.7 min.", "r²SCAN+U single point, 16 runs (spin-polarised): from 10 s (15 atoms, 96 k-points, light settings) to 76 s (30 atoms, 96 k-points, light settings) on 16 vCPUs (AMD EPYC), summing to 7.1 min.", "r²SCAN+U relaxation, 2 runs (15 atoms, 96 k-points, spin-polarised): 25 s (7 steps) and 30 s (8 steps) on 16 vCPUs (AMD EPYC).", "r²SCAN+U single point with band energies, 2 runs (15 atoms, 200 k-points, spin-polarised): 22 s (bands at 15 k-points) and 33 s (bands at 187 k-points) on 16 vCPUs (AMD EPYC).", "Together these used 2.9 vCPU-hours."]}}